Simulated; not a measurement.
{"formula": "LuN", "space_group": "Fm-3m", "property": "lattice thermal conductivity", "of": {"temperature_K": 600}, "method": {"name": "the phonons' Boltzmann equation with three-phonon, four-phonon and isotope scattering, and wave-like tunnelling between branches, on forces from r²SCAN", "program": "The DFT code, phono3py 4.13 and FourPhonon 1.3, with our own scripts for the force constants", "known_error": "In our test of r²SCAN near 300 K on 44 crystals that are bonded in three dimensions, it lay typically 13% above single crystals' measured values and 50% above polycrystals', and one in ten was off by a factor of 2."}, "notes": ["In our runs in r²SCAN the transverse optical mode of such rare-earth nitrides was soft, and imaginary in LaN, NdN and SmN, whose measured structures are cubic. Other calculations also find cubic LaN unstable at 0 K, but stable at 500 K (Chen et al., arXiv:2104.12879). So the real mode may be much stiffer at room temperature, and any value that rests on it is doubtful.", "The conductivity is a mean over directions, for the perfect lattice as it is at 0 K, whether or not that survives to this temperature.", "The force constants were fitted to the forces in 72 randomly displaced supercells, without the long-range forces of Born charges, for which the crystal's gap in r²SCAN is too narrow.", "The strongest bonds set the cubic forces' share, which says little of a loosely held atom.", "The carriers' medians are weighted by the heat that each mode carries, and that of the free path needn't be the product of the other two. These medians follow whichever modes still carry the heat, so more scattering can raise them.", "Branches are counted from the lowest at each wavevector.", "The phonons' mesh has 9,261 wavevectors, and a listed mode's share of the heat is that of all its equivalent wavevectors together. The modes nearest Γ also stand for the longer waves that the mesh misses, so their shares, and those of the lowest frequencies, depend on the mesh. The four-phonon rates are sampled at random, so the lifetime and share of a mode that is scattered mostly that way can be far off.", "Tunnelling between branches is in the conductivity, and is left out of the shares of the heat and of the medians.", "The grains' walls are taken to scatter every phonon.", "Wavevectors q are in the reciprocal axes of the conventional cell."], "caution": "The crystal's structure or ground state is in some doubt; see the notes after the results.", "structure": {"cell": {"a": 4.737}, "sites": [["Lu", "4a", 0, 0, 0], ["N", "4b", 0.5, 0.5, 0.5]], "relaxed_in": "r²SCAN", "starting_structure": "a measured one from the Crystallography Open Database"}, "values": {"conductivity_W_per_m_K": 14, "isotopically_pure_conductivity_W_per_m_K": 14, "conductivity_in_100_nm_grains_W_per_m_K": 10, "frequency_below_which_heat_is_carried_in_100_nm_grains_cm-1": {"50%": 128, "90%": 387}, "percent_of_heat_by_the_lowest_three_branches_in_100_nm_grains": 84, "lattice_thermal_diffusivity_mm2_per_s": 4.6, "isochoric_heat_capacity_MJ_per_m3_K": 2.96, "heat_carriers": {"median_free_path_nm": 17, "median_speed_km_per_s": 2.9, "median_lifetime_ps": 7.1, "percent_of_heat_capacity_that_carries_half_the_heat": 5.1}, "frequency_below_which_heat_is_carried_cm-1": {"50%": 118, "90%": 366}, "percent_of_heat_by_frequency_cm-1": {"0 to 50": 17, "50 to 100": 21, "100 to 150": 37, "150 to 200": 12, "200 to 250": 1, "250 to 300": 0, "300 to 350": 1, "350 to 400": 5, "400 to 450": 4, "over 450": 3}, "percent_of_heat_by_branch": {"1": 15, "2": 37, "3": 36, "4": 4, "5": 5, "6": 3}, "modes_that_carry_the_most_heat": [{"branch": 3, "at": "q = (1/21, 1/21, 1/21)", "equivalent_wavevectors": 8, "frequency_cm-1": 33, "speed_km_per_s": 5.7, "lifetime_ps": 110, "percent_of_heat": 6.3}, {"branch": 1, "at": "q = (2/21, 0, 0)", "equivalent_wavevectors": 6, "frequency_cm-1": 23, "speed_km_per_s": 3.4, "lifetime_ps": 130, "percent_of_heat": 1.9}, {"branch": 2, "at": "q = (2/21, 0, 0)", "equivalent_wavevectors": 6, "frequency_cm-1": 23, "speed_km_per_s": 3.4, "lifetime_ps": 130, "percent_of_heat": 1.9}, {"branch": 2, "at": "q = (2/21, 2/21, 0)", "equivalent_wavevectors": 12, "frequency_cm-1": 33, "speed_km_per_s": 3.4, "lifetime_ps": 76, "percent_of_heat": 1.8}, {"branch": 3, "at": "q = (1/7, 1/21, 1/21)", "equivalent_wavevectors": 24, "frequency_cm-1": 61, "speed_km_per_s": 5.2, "lifetime_ps": 12, "percent_of_heat": 1.3}, {"branch": 3, "at": "q = (5/21, 1/7, 1/21)", "equivalent_wavevectors": 48, "frequency_cm-1": 105, "speed_km_per_s": 4.7, "lifetime_ps": 7.9, "percent_of_heat": 1.2}, {"branch": 3, "at": "q = (2/7, 4/21, 2/21)", "equivalent_wavevectors": 48, "frequency_cm-1": 130, "speed_km_per_s": 4.4, "lifetime_ps": 8.5, "percent_of_heat": 1.1}, {"branch": 3, "at": "q = (2/21, 2/21, 0)", "equivalent_wavevectors": 12, "frequency_cm-1": 53, "speed_km_per_s": 5.4, "lifetime_ps": 18, "percent_of_heat": 1.1}], "heat_capacity_weighted_anharmonic_linewidth_percent_of_frequency": 3.0, "cubic_forces_at_classical_thermal_displacements_percent_of_harmonic": 16, "four_phonon_percent_of_heat_carrying_phonons_scattering": 18, "tunnelling_percent_of_conductivity": 2}, "ground_state": {"method": "r²SCAN", "program": "dft", "energy_above_hull_meV_per_atom": 0, "magnetic_order": "none"}, "notes_on_the_results": {"notes": ["The conductivity would be 29% higher without four-phonon scattering, and 4% lower in the relaxation-time approximation.", "Our own correction for the longest sound waves, which phono3py's mesh samples poorly, gives 6% of the conductivity.", "By the fitted force constants, the lowest optical mode at Γ is 237 cm⁻¹, with 93% of its kinetic energy on N; and the lowest mode of the waves that double the cell, at L, is 102 cm⁻¹, moving the atoms mostly across the wavevector, with 100% of its kinetic energy on Lu. A mode can be low because its atoms are heavy, so these shares needn't show which atom is held most loosely.", "A separate calculation of its harmonic spectrum, by frozen waves, found no imaginary mode at its own wavevectors.", "The remaining notes are on the crystal's structure and ground state.", "In r²SCAN, a gap as narrow as this crystal's is often half the real one, or less."]}, "run_times": {"this_property": ["Drawing of randomly displaced supercells: 1 s on 4 vCPUs (AMD EPYC).", "r²SCAN single point, 76 runs: from 13 s (20 atoms, 80 k-points) to 1.7 min (30 atoms, 108 k-points) on 16 vCPUs, summing to 32 min.", "phono3py and FourPhonon, phonon Boltzmann transport with three-phonon scattering and randomly sampled four-phonon processes, after a fit of force constants to given forces (2 atoms, 9,261 three-phonon q-points): 96 s on 16 vCPUs (AMD EPYC).", "Together these used 8.9 vCPU-hours."]}}